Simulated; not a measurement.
{"formula": "Pd4InAl3", "space_group": "R-3m", "property": "relaxed structure and formation energy", "method": {"name": "r²SCAN", "program": "dft", "known_error": "On alloys and other crystals with few anions or none in our tests, it missed measured formation enthalpies by 0.05 eV per atom and volumes by 1.5% on average. Its competing phases and elements may have used any of our builds. Put on one zero, their energies agreed within 0.13 meV per atom in nine of ten, but about one magnetic run in fifty ended in another state."}, "notes": ["A learned potential took the relaxation's first steps, and DFT finished it. No distortion of lower symmetry was looked for, except any that an order of spins or orbitals brings, so the crystal may be unstable against one.", "The hull is built from a list of measured and predicted phases of these elements, in the same method. Most of those were relaxed by a learned potential and then loosely by DFT, which in a few left the potential's cell as it was.", "In our tests the cohesive energies of 22 transition metals missed by 0.4 eV per atom on average, and a compound carries its elements' errors in proportion.", "The states at the Fermi level are averaged over about 0.1 eV.", "A label such as Pd1 counts that element's sites, in the structure's order.", "The formation energy is relative to fcc Pd (ferromagnetic in r²SCAN, unlike the real metal; the moments lower that metal by about 10 meV per Pd atom), tetragonal In and fcc Al.", "Our list of phases has no other structure of this formula, so none was compared."], "values": {"formation_energy_eV_per_atom": -0.782, "energy_above_hull_meV_per_atom": 56, "cohesive_energy_eV_per_atom": 4.48, "band_gap_eV": 0.0, "states_at_fermi_level_per_eV_per_atom": 0.32, "unenhanced_sommerfeld_coefficient_mJ_per_K2_per_mol_of_atoms": 0.74, "density_g_per_cm3": 8.55, "volume_Å3_per_atom": 15.09, "magnetic_order": "none", "dimensions_of_bonding": 3, "is_polar": false, "nearest_neighbours_Å": {"Pd–Al": 2.54, "Pd–In": 2.75}, "neighbours": {"Pd1": "7 Al (1 at 2.60, 3 at 2.66 and 3 at 2.70 Å), 1 In at 2.82 Å and 6 Pd (3 at 3.01 and 3 at 3.06 Å)", "Pd2": "5 Al (1 at 2.54, 3 at 2.64 and 1 at 2.97 Å), 3 In at 2.75 Å and 3 Pd at 3.06 Å", "In": "8 Pd (6 at 2.75 and 2 at 2.82 Å) and 6 Al at 3.14 Å", "Al1": "8 Pd (2 at 2.54 and 6 at 2.66 Å) and 6 Al at 3.09 Å", "Al2": "8 Pd at 2.60 to 2.97 Å, 3 Al at 3.09 Å and 3 In at 3.14 Å"}, "lowest_mixture_of_other_formulas": [{"formula": "PdAl", "space_group": "P2_13", "share_of_atoms": 0.75, "formation_energy_eV_per_atom": -0.926, "structure_is_from": "the Materials Project"}, {"formula": "Pd13In9", "space_group": "P-3m1", "share_of_atoms": 0.131, "formation_energy_eV_per_atom": -0.588, "structure_is_by_analogy": true}, {"formula": "Pd2In3", "space_group": "P-3m1", "share_of_atoms": 0.119, "formation_energy_eV_per_atom": -0.556, "structure_is_from": "the Materials Project"}], "energy_above_that_mixture_meV_per_atom": 56}, "structure": {"cell": {"a": 4.373, "c": 21.862}, "sites": [["Pd", "6c", 0, 0, 0.129], ["Pd", "6c", 0, 0, 0.3836], ["In", "3a", 0, 0, 0], ["Al", "3b", 0, 0, 0.5], ["Al", "6c", 0, 0, 0.2479]], "relaxed_in": "r²SCAN", "before_relaxation": {"source": "a calculated one from the Alexandria database", "space_group": "R-3m", "cell": {"a": 4.386, "c": 22.399}, "sites": [["Pd", "6c", 0, 0, 0.1293], ["Pd", "6c", 0, 0, 0.3854], ["In", "3a", 0, 0, 0], ["Al", "3b", 0, 0, 0.5], ["Al", "6c", 0, 0, 0.247]]}}, "notes_on_the_results": {"notes": ["No lower state came from starting with parallel spins."]}, "run_times": {"relaxation_and_ground_state": ["The learned potential PET-MAD, first guess at the structure, which DFT may not use (8 atoms): 14 s on 4 vCPUs (AMD EPYC).", "r²SCAN single point, 5 runs (8 atoms): from 4 s (256 k-points, light settings) to 19 s (864 k-points) on 4 vCPUs, summing to 54 s.", "r²SCAN relaxation, 2 runs (8 atoms, 5 steps): 9 s (392 k-points) and 11 s (864 k-points) on 16 vCPUs (Intel Xeon).", "r²SCAN single point with band energies (8 atoms, 392 k-points, bands at 180 k-points): 25 s on 4 vCPUs (AMD EPYC).", "Together these used 12 vCPU-minutes."]}}